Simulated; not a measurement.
{"film": "amorphous In–Ga–Zn oxide (In:Ga:Zn = 10:1:1)", "defect": "an oxygen vacancy", "method": "Plane-wave PAW DFT in VASP 6.6.1, with the potentials In_d, Ga_d_GW, Zn, O and H, at 450 eV, in a periodic amorphous cell of about 72 metal atoms, made self-consistent at the one k-point (¼, ¼, ¼). Each run begins with a rough one in PBEsol, which in a charged cell gives a BRMIX warning, as it starts from neutral atoms. Every run is a single point at a structure that r²SCAN relaxed in our DFT code, in a cell that a learned potential had quenched. A defect's structure is a minimum from a search about one site. It needn't be the lowest there, nor its charge the stable one. The cell has one defect for about 100 O, and a uniform background cancels any charge. Its O are matched to the perfect film's by the least movement, which also names any vacant site, and a distance from the defect is from the nearest of that site and its H. r²SCAN and LAK are meta-GGAs, and HSE06 is a screened hybrid. A shift is a core electron's binding energy, as XPS sees it, less its element's mean in the perfect cell. An initial-state shift has no hole, and is that of the depth of r²SCAN's 1s level, for the metals too. A shift with the hole comes from the cost in total energy of taking an electron from one atom's O 1s, In 3d, Ga 2p or Zn 2p shell and out of the cell, while the valence electrons relax, without spin, and the atoms and the other core electrons are held. That cost less the 1s level's depth is set against its mean over eight O, or two atoms of that metal, drawn at random from the perfect cell, and the difference is added to the initial-state shift. A defect's cell is aligned with the perfect one on the levels of the half of the atoms that lie furthest from the defect. The atoms described are any hydroxyl's O, the nearest metal to any H on metal and, where electrons are trapped, the nearby metal or pair of metals whose spheres gain most s electrons in r²SCAN. Beside an H, those must also match the metals that hold the electrons in our DFT code. If that leaves no O or no metal, the most changed one is added, which is that within 4 Å whose 1s level the defect moves most, up or down. In, Ga and Zn count as bonded to O within 2.65, 2.35 and 2.5 Å, and to H within 2.45, 2.2 and 2.25, and H to O within 1.3.", "film's_making": "The film is modelled by 7 cubic, periodic and stoichiometric cells of 177 atoms, with no surface and no hydrogen of their own. A learned potential cooled each from a melt, at 30 K/ps from 1,900 to 700 K, at no pressure. Most compositions were cooled more slowly, but those like this one then tend to crystallise. 1 more of this film's cells was dropped for beginning to crystallise. r²SCAN relaxed the cells to zero pressure, though a cube keeps a shear stress of about 1 GPa, and aged them: it put a vacancy (neutral, and +2) or a proton at each O, or a hydride beside each metal atom, relaxed, undid that and relaxed again, and kept any form that was over 0.04 eV lower with no O–O or metal–metal bond. A wider search can still find lower ones. A sputtered or ALD film isn't made so, and its structure may differ.", "known_errors": "An initial-state shift can have the wrong sign beside a defect: in our first 450 or so defects, r²SCAN's hole added 0.4 to 1.0 eV at a hydroxyl, and took 0.3 to 1.0 eV from a metal with trapped electrons, 0.2 ± 0.1 from a hydride's metal and 0.1 ± 0.2 from an O beside a vacancy. Beside a charged defect that was alone, with no free carriers, the shifts would be roughly 0.2 eV higher for each positive charge and lower for each negative one, which can be 100% of them, and that isn't added. The few drawn atoms leave the zero of the shifts with a hole unsure by about 0.04 eV, or 8% of a shift of 0.5 eV. In five defects' cells, a cutoff of 600 eV or four k-points moved r²SCAN's shifts by at most 0.01 eV, or 2% of their mean size. Between gases, such shifts were within about 5% of those of PySCF with all electrons, though each metal had only two or three gases. No larger cell was tried, and no second code has repeated a film.", "lab_check": "Against hydroxyls' measured O 1s shifts in eight crystalline hydroxides and oxyhydroxides, r²SCAN's were 14% (0.16 eV) off on average, mostly too small, which passes our bar of 25%. LAK's and HSE06's were 12% off. In amorphous InGaZnO₄, ZnGa₂O₄ and ZnAl₂O₄, seven separations of O 1s from a metal's line, less the same in that metal's own oxide, were 92% (0.23 eV) off in r²SCAN, which misses that bar, though the sources themselves scatter by 0.1 to 0.3 eV. The shifts of metal–metal bonds in GaSe and InSe had the right sign and were 33% too small, but are too few for a test. No shift at a vacancy or a hydride was checked.", "series": "XPS shifts: oxygen vacancies in amorphous In–Ga–Zn oxide (In:Ga:Zn = 10:1:1)", "cell": {"name": "cell 6, site 79", "atoms_with_no_defect": "In60 Ga6 Zn6 O105", "side_Å": 13.31, "film's_density_g/cm³": 6.57}, "charge": "+2", "metals_about_the_vacant_site_in_the_perfect_film": "In2Ga", "atoms_within_4_Å_of_the_defect_or_described_below,_by_their_numbers_in_this_cell,_xyz_in_Å": "the vacant site: 0.00 0.00 0.00; O 82: -1.68 0.10 0.52; Ga 63: 1.52 1.03 1.11; O 126: 0.48 0.15 2.32; In 51: -1.77 0.22 -1.58; In 39: -0.93 -1.39 1.79; O 168: 2.19 1.41 -0.53; O 165: -0.01 1.41 -2.43; O 150: -0.83 -2.75 0.04; O 162: -0.58 -1.40 -2.47; Zn 71: 0.52 -2.53 -1.35; O 89: 2.08 -1.41 -1.73; O 136: 2.96 -0.35 1.19; In 20: 1.11 2.94 -1.43; In 37: 1.03 -0.32 -3.31; In 1: -2.75 1.80 1.22; O 155: -0.53 3.55 -0.29; O 87: -2.95 1.92 -0.96; O 137: 1.50 2.74 1.97; In 15: 3.68 -0.30 -1.03; O 149: 0.54 -2.85 2.57; O 152: -3.15 -1.54 -1.74", "about_this_form": ["A wider search in r²SCAN has since found a lower form at this site and charge.", "The perfect film here is a lower form of the cell, to which the search for this defect led, though the drawn atoms are the first form's."], "atoms": [{"line": "O 1s of atom 87", "is": "the most changed O within 4 Å", "neighbours_(and_how_many_O_each_metal_has)": "In at 2.16 Å (6 O), In at 2.16 Å (6 O), In at 2.18 Å (6 O), In at 2.19 Å (5 O)", "from_the_defect_Å": 3.65, "in_the_perfect_film": "In at 2.14 Å (5 O), In at 2.15 Å (5 O), In at 2.17 Å (7 O), In at 2.18 Å (6 O)", "moved_from_there_Å": 0.27, "initial-state_shift_in_r²SCAN_eV": -0.22, "of_which_the_change_from_the_perfect_film_eV": -0.56, "shift_with_the_hole_eV": {"r²SCAN": -0.21, "LAK": -0.24, "HSE06": -0.23}}, {"line": "Ga 2p of atom 63", "is": "the most changed metal within 4 Å", "neighbours": "O at 1.81, 1.81, 1.91 and 2.00 Å; nearest metal In at 2.85 Å", "from_the_defect_Å": 2.14, "in_the_perfect_film": "O at 1.87, 1.93, 1.95, 1.98 and 2.03 Å; nearest metal In at 2.95 Å", "moved_from_there_Å": 0.3, "initial-state_shift_in_r²SCAN_eV": 0.41, "of_which_the_change_from_the_perfect_film_eV": 0.62, "shift_with_the_hole_eV": {"r²SCAN": 0.36, "LAK": 0.38, "HSE06": 0.4}}], "other_atoms_within_4_Å": {"columns": "the atom (and its neighbours), its distance from the defect in Å, its initial-state shift in r²SCAN, and the change in that from the perfect film, in eV", "rows": ["O 82 (In3, was In4) 1.77 -0.24 0.28", "O 126 (In2Ga, was In3Ga) 2.37 0.26 0.43", "In 51 (6 O, was 7 O) 2.39 -0.46 -0.29", "In 39 (6 O) 2.45 -0.14 0.14", "O 168 (In2Ga) 2.66 -0.04 0.18", "O 165 (In4) 2.81 -0.22 0.13", "O 150 (In3Zn) 2.87 0.42 0.17", "O 162 (In3Zn) 2.90 -0.17 0.01", "Zn 71 (4 O, was 5 O) 2.92 -0.51 -0.02", "O 89 (In3Zn) 3.05 -0.45 -0.19", "O 136 (In3Ga) 3.21 0.30 0.12", "In 20 (5 O) 3.45 -0.33 -0.10", "In 37 (6 O) 3.48 -0.37 -0.03", "In 1 (5 O) 3.50 0.09 -0.07", "O 155 (In3) 3.60 -0.23 -0.02", "O 137 (In2Ga) 3.69 0.28 0.41", "In 15 (6 O, was 5 O) 3.83 -0.27 -0.48", "O 149 (In4) 3.88 0.30 0.09", "O 152 (In3Ga) 3.91 0.17 0.02"]}, "initial-state_shifts_in_r²SCAN_of_the_cell's_104_O": {"mean_change_from_the_perfect_film_of_the_13_within_4_Å_eV": 0.08, "greatest_eV": {"here": 0.84, "at_the_same_sites_in_the_perfect_film": 0.97}, "number_over_+0.8_eV": {"here": 2, "at_the_same_sites_in_the_perfect_film": 1}}, "rough_addition_to_the_shifts_beside_the_defect_if_it_were_alone,_with_no_background_or_free_carriers,_as_a_point_charge_in_the_film's_calculated_static_permittivity_eV": 0.34, "mean_seconds_for_one_hole_on_16_vCPUs,_with_the_last_two_starting_from_r²SCAN's_orbitals": {"the start in PBEsol": 218, "r²SCAN": 322, "LAK": 464, "HSE06": 2080}, "run_times": ["r²SCAN ground state, with core levels and field gradients, in VASP, 2 runs (176 to 177 atoms): 460 to 877 s each on 16 vCPUs (AMD EPYC).", "single points with a core hole in r²SCAN, then LAK, then HSE06, in VASP, 2 runs (176 atoms): 3,044 to 3,125 s each on 16 vCPUs (Intel Xeon).", "LAK ground state, with core levels and field gradients, in VASP (176 atoms): 613 s on 16 vCPUs (Intel Xeon).", "HSE06 ground state, with core levels and field gradients, in VASP (176 atoms): 4,321 s on 16 vCPUs (AMD EPYC)."]}